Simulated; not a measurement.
{"formula": "Zn2Mo3O8", "space_group": "P6_3mc", "property": "relaxed structure and ground state", "method": {"name": "r²SCANh", "program": "dft", "in_general": "The crystal is relaxed with density functional theory in a plane-wave PAW code, using r²SCANh, a hybrid of r²SCAN with a tenth of exact exchange, with spin. DFT starts from a learned potential's guess (PET-MAD or PET-OMat) where that lies near the starting structure, and from the starting structure too where the guess goes far. A few collinear magnetic orders are tried wherever a moment survives, and the relaxation keeps the starting symmetry unless such an order lowers it. All this is at 0 K, for perfectly ordered crystals, without zero-point energy, spin–orbit coupling, a Hubbard U or long-range dispersion forces. Here r²SCAN relaxes each crystal first and searches its magnetic orders. r²SCANh then relaxes it again on a coarser k-mesh, and its energy is corrected to the usual mesh by the change that r²SCAN shows between the two. That leaves an error of about 2 meV per atom in an insulator, and up to 20 in a metal. Where both functionals give a crystal no moments and a gap of over 0.15 eV, and r²SCAN shows that the coarser mesh displaces its structure, that is corrected in the same way."}, "values": {"volume_Å3_per_atom": 10.89, "density_g_per_cm3": 6.41, "formation_energy_eV_per_atom": -1.993, "band_gap_eV": 2.72, "least_direct_gap_eV": 2.72, "magnetic_order": "none"}, "structure": {"cell": {"a": 5.744, "c": 9.912}, "sites": [["Zn", "2b", "1/3", "2/3", 0], ["Zn", "2b", "1/3", "2/3", 0.4332], ["Mo", "6c", 0.1451, 0.8549, 0.6989], ["O", "2a", 0, 0, 0.0571], ["O", "2b", "1/3", "2/3", 0.8043], ["O", "6c", 0.1665, 0.8335, 0.3153], ["O", "6c", 0.4883, 0.5117, 0.5841]], "relaxed_in": "r²SCANh", "starting_structure": "a measured one from the Crystallography Open Database", "before_relaxation": {"space_group": "P6_3mc", "cell": {"a": 5.784, "c": 9.9}, "sites": [["Zn", "2b", "1/3", "2/3", 0], ["Zn", "2b", "1/3", "2/3", 0.4353], ["Mo", "6c", 0.146, 0.854, 0.6986], ["O", "2a", 0, 0, 0.0567], ["O", "2b", "1/3", "2/3", 0.8034], ["O", "6c", 0.1672, 0.8328, 0.3152], ["O", "6c", 0.4884, 0.5116, 0.5823]]}}, "measured": ["Measured at an unlisted temperature: a = 5.784 Å and c = 9.900 Å (Abe et al., Journal of Solid State Chemistry, 2009; COD 1563740). The relaxed volume is 1.3% smaller. In the measured cell, the relaxed fractional coordinates put every atom within 0.03 Å of its measured place."], "notes_on_the_results": {"notes": ["Relaxed Zn₂Mo₃O₈: space group P6_3mc, 26 atoms in the primitive cell, 10.89 Å³ per atom, 6.41 g/cm³", "Neighbours: Zn1 has 4 O (1 at 1.94 and 3 at 1.96 Å) [ZnO₄ tetrahedron, angles 103 to 115°]. Zn2 has 6 O (3 at 2.03 and 3 at 2.15 Å) [ZnO₆ octahedron, angles 77 to 96°]. Mo has 6 O at 1.94 to 2.14 Å and 2 Mo at 2.50 Å [MoO₆ octahedron, uneven bonds, angles 79 to 101°]. O1 has 3 Mo at 2.01 Å. O2 has 1 Zn at 1.94 Å and 3 Mo at 2.14 Å. O3 has 2 Mo at 1.94 Å and 1 Zn at 2.03 Å. O4 has 2 Zn at 1.96 and 2.15 Å and 2 Mo at 2.07 Å. The shortest Zn–Mo distance is 3.23 Å and Zn–Zn 3.38 Å.", "Formation energy: −1.993 eV per atom, from hcp Zn (space group P6_3/mmc), bcc Mo (space group Im-3m) and O₂ molecules.", "Magnetism: no moments.", "r²SCAN had relaxed the crystal to 10.98 Å³ per atom.", "Band gap (r²SCANh): 2.72 eV, direct, at M. The valence bands are as high at a point near k = (0.38, 0.14, 0), to within 0.01 eV. On this structure r²SCAN's gap is 1.96 eV, and direct. Here k is in the reciprocal axes of the conventional cell."]}, "run_times": {"this_calculation": ["The learned potential PET-MAD, first guess at the structure, which DFT may not use (26 atoms): 13 s on 4 vCPUs (AMD EPYC).", "r²SCAN single point, 4 runs (26 atoms): from 16 s (32 k-points) to 44 s (196 k-points) on 4 vCPUs (Intel Xeon), summing to 2.4 min.", "r²SCAN relaxation (26 atoms, 48 k-points, 6 steps): 7 s on 16 vCPUs (AMD EPYC).", "r²SCANh relaxation (26 atoms, 32 k-points, 6 steps): 59 s on 16 vCPUs (AMD EPYC).", "r²SCAN single point with band energies (26 atoms, 48 k-points, bands at 50 k-points): 16 s on 16 vCPUs (Intel Xeon).", "r²SCAN single point with band energies (26 atoms, 48 k-points, bands at 24 k-points): 29 s on 4 vCPUs (AMD EPYC).", "r²SCANh single point with band energies (26 atoms, 48 k-points, bands at 1 k-point): 85 s on 16 vCPUs (Intel Xeon).", "Together these used 57 vCPU-minutes."]}}